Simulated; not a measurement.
{"formula": "LiGaZrCl6", "space_group": "P-31c", "property": "refractive index and optical absorption", "method": {"name": "r²SCAN+rVV10 by independent particles, moved to HSE06's gap, without excitons, local fields, phonons or spin–orbit coupling", "program": "dft", "known_error": "In our tests on 54 crystals with direct gaps over 1.2 eV, it missed the refractive index measured below the gap by 3% on average, while Abbe numbers were about a quarter too high, and absorption near the edge was often only half the measured."}, "notes": ["The onsets share the error of HSE06's gap. In our tests on 31 oxides and halides of Zn, Cd, Ga, In, Ge, Sn or Sb, HSE06's gap was nearly always narrower than the measured one, by 0.55 eV on average.", "The remaining notes are on the crystal's structure and ground state.", "The gap of a halide in r²SCAN+rVV10 is typically 25 to 35% too narrow, by our tests."], "values": {"refractive_index_at_long_wavelengths": 1.97, "electronic_permittivity": 3.89, "refractive_index_at_589_nm": 2.07, "refractive_index_at_589_nm_by_polarisation": {"across c": 2.05, "along c": 2.09}, "birefringence_at_long_wavelengths": 0.026, "birefringence_at_589_nm": 0.042, "abbe_number": 12, "onset_of_direct_absorption_at_1_per_μm_eV": 3.31, "onset_above_band_gap_eV": 0.35, "onset_of_direct_absorption_at_10_per_μm_eV": 3.44, "direct_absorption_at_589_nm_per_μm": 0, "efficiency_of_an_ideal_solar_cell_0.5_μm_thick_by_direct_absorption_percent": 2.1}, "structure": {"cell": {"a": 6.499, "c": 12.544}, "sites": [["Li", "2c", "1/3", "2/3", 0.25], ["Ga", "2b", 0, 0, 0], ["Zr", "2d", "2/3", "1/3", 0.25], ["Cl", "12i", 0.0076, 0.3723, 0.6361]], "relaxed_in": "r²SCAN+rVV10", "starting_structure": "a calculated one from the Alexandria database"}, "ground_state": {"method": "r²SCAN+rVV10", "program": "dft", "energy_above_hull_meV_per_atom": 36, "magnetic_order": "none"}, "notes_on_the_results": {"notes": ["Every transition is moved up by 0.66 eV, which makes the least direct gap 3.20 eV, as in HSE06. The band gap in HSE06 is 2.96 eV, and without phonons nothing is absorbed between the two.", "The transition across r²SCAN+rVV10's least direct gap, at Γ, is weak: its Kane energy 2|p|²/m is 0.40 eV, as a mean over polarisations (0.61 across c and 0.00 along c). That is summed over the 2 transitions within about 0.03 eV of the lowest. The first transition at that point whose mean Kane energy is 1 eV or more lies 1.80 eV higher.", "Some polarisation reaches 1 per μm at 3.25 eV, and at 3.37 eV all of them do, a spread of 0.12 eV. By axis, it is first reached at 3.25 eV across c and 3.37 eV along c.", "Up to 10 eV, the mean ε₂, smoothed by 0.1 eV, has peaks of 4.0 at 3.6 eV, 5.8 at 5.5 eV and 3.9 at 8.2 eV.", "Sunlight (AM1.5G) offers 2.1 mA/cm² above the band gap of 2.96 eV, of which a film 500 nm thick on a mirror, with no reflection at its front, absorbs 0.9 by direct transitions. With only the radiative loss of a perfect absorber with that gap, a film's efficiency would be 2.1%."]}, "run_times": {"this_property": ["HSE06 single point with band energies (18 atoms, 32 k-points, bands at 2 k-points): 38 s on 16 vCPUs (Intel Xeon).", "r²SCAN+rVV10 single point with independent-particle optics (18 atoms, 48 k-points, 164 bands, k·p interpolation between the k-points): 94 s on 4 vCPUs (Intel Xeon).", "r²SCAN+rVV10 single point with independent-particle optics (18 atoms, 48 k-points, 1 k-point for the optics, 47 empty bands): 67 s on 4 vCPUs (Intel Xeon).", "Together these used 21 vCPU-minutes."]}}